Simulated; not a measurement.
{"formula": "ZrCo4Ni", "space_group": "F-43m", "property": "magnetic ground state among collinear orders", "method": {"name": "r²SCAN", "program": "dft", "known_error": "On metals of V to Ni other than oxides and halides in our tests, it told rightly whether a magnet has a net moment or is an antiferromagnet in 82 of 96, made strong magnets' net moments 14% too large on average, and gave moments to 13 of 22 that have no magnetic order. Its competing phases and elements may have used any of our builds. Put on one zero, their energies agreed within 0.13 meV per atom in nine of ten, but about one magnetic run in fifty ended in another state."}, "notes": ["The moments are spins alone, and a site's is that within a sphere whose radius is about 0.4 of its atom's shortest bond.", "Moments that are too large can reverse the polarisation's sign, as they do in iron.", "r²SCAN puts the magnetic metals Cr, Fe and Co too low in energy beside many of their compounds, so one that has been made can seem unstable, most of all where that element is among its competing phases.", "In our tests r²SCAN made most magnetic metals' net moments too large, a few by over half. A weak moment can be several times too large, and even a large one may not be real."], "caution": "Some of these results are doubtful; see the notes after them.", "structure": {"cell": {"a": 6.703}, "sites": [["Zr", "4a", 0, 0, 0], ["Co", "16e", 0.6242, 0.6242, 0.6242], ["Ni", "4c", 0.25, 0.25, 0.25]], "relaxed_in": "r²SCAN", "starting_structure": "a calculated one from the Alexandria database"}, "values": {"magnetic_order": "ferromagnetic", "kind_of_order_is_decided_in_this_method": true, "net_moment_μB_per_formula_unit": 6.53, "magnetisation_T": 1.01, "site_moments_μB": {"Zr": -0.38, "Co": 1.77, "Ni": 0.63}, "spin_polarisation_at_fermi_level_percent": -67, "list_of_orders": [{"order": "parallel spins", "energy_meV_per_magnetic_atom": 0}, {"order": "spins opposed in half of the Co–Co pairs at 2.36 Å and none at 2.38 Å", "energy_meV_per_magnetic_atom": 103}, {"order": "spins opposed in none of the Co–Co pairs at 2.36 Å and half at 2.38 Å", "energy_meV_per_magnetic_atom": 103}, {"order": "spins opposed in 2/3 of the Co–Co pairs at 2.36 Å and none at 2.38 Å (0.3 μB on Ni)", "energy_meV_per_magnetic_atom": 121}]}, "ground_state": {"method": "r²SCAN", "program": "dft", "energy_above_hull_meV_per_atom": 93}, "notes_on_the_results": {"notes": ["By their coarse meshes of k-points, the list's energies can be several meV off.", "The polarisation is averaged over about 0.1 eV, and is negative since it favours the minority spin.", "The opposed moments on Zr are too small to count in the order's name, and over 0.5 μB they would make it ferrimagnetic.", "This is the lowest state found from 12 collinear starts. The list's distances and energies, per Co or Ni atom, are from rougher runs with fewer k-points, on the structure relaxed from parallel spins. With the two compared states relaxed and with the full k-points, the best other state (spins opposed in none of the pairs at 2.36 Å and half at 2.38 Å) lies 76 meV per Co or Ni atom higher. The list leaves out further states, from +141 up.", "The best other state, which lay at +103 meV per Co or Ni atom in the rougher runs, has relaxed into a structure that differs from the ground state's by a strain of up to 4.0% and shifts of up to 0.10 Å. A start with parallel spins that is relaxed from there reaches no clearly lower form."]}}